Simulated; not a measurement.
{"formula": "C19H11Cl2MnN3", "space_group": "P-1", "property": "electric field gradients and quadrupole couplings", "method": {"name": "r²SCAN+rVV10", "program": "dft", "known_error": "In our tests on 74 crystals, none a known magnet or with a U, 83 quadrupole couplings lay typically 10% from the measured ones, but small ones can be far off, and in four salts with nearly degenerate d orbitals Fe's Mössbauer splittings were mostly 1.6 to 3 times too large."}, "notes": ["The gradients are for atoms at rest. Vzz is the tensor's principal value of largest size. A coupling is the size of eQVzz/h, for the isotope's tabulated quadrupole moment Q (Stone, IAEA, INDC(NDS)-0833, 2021). A site's number counts its element's sites in the structure's order.", "The gradients are those of the magnetic state, whose order, uneven filling of the orbitals or slight distortion can give a site a gradient or an asymmetry that the structure's symmetry forbids. Where it makes a site's atoms differ, the largest is given. An NQR line leaves out the hyperfine field of that order, which would split it.", "Our tests had no ²H, and no ¹⁴N in a molecule. Where water or a CH₃, NH₃ or NH₄ group turns, a measured coupling is an average, and can be far smaller.", "The remaining notes are on the crystal's structure and ground state.", "Without a U, the gap in r²SCAN+rVV10 of a compound with moments on an open d shell can be several times too narrow.", "r²SCAN+rVV10 can choose the wrong magnetic order, or give one to a crystal that really has none."], "caution": "Some of these results are doubtful; see the notes after them.", "values": {"sites": {"Mn": {"Vzz_1e21_V_per_m2": -3.32, "asymmetry": 0.39, "isotope": "55Mn", "quadrupole_coupling_size_MHz": 26.5, "highest_NQR_line_MHz": 7.73}, "C1": {"Vzz_1e21_V_per_m2": 2.73, "asymmetry": 0.17}, "C2": {"Vzz_1e21_V_per_m2": 2.44, "asymmetry": 0.86}, "C3": {"Vzz_1e21_V_per_m2": 3.86, "asymmetry": 0.08}, "C4": {"Vzz_1e21_V_per_m2": 2.44, "asymmetry": 0.81}, "C5": {"Vzz_1e21_V_per_m2": 3.0, "asymmetry": 0.4}, "C6": {"Vzz_1e21_V_per_m2": 2.78, "asymmetry": 0.18}, "C7": {"Vzz_1e21_V_per_m2": 2.18, "asymmetry": 0.93}, "C8": {"Vzz_1e21_V_per_m2": 2.2, "asymmetry": 0.94}, "C9": {"Vzz_1e21_V_per_m2": 3.3, "asymmetry": 0.62}, "C10": {"Vzz_1e21_V_per_m2": 2.98, "asymmetry": 0.4}, "C11": {"Vzz_1e21_V_per_m2": 2.89, "asymmetry": 0.1}, "C12": {"Vzz_1e21_V_per_m2": 3.38, "asymmetry": 0.63}, "C13": {"Vzz_1e21_V_per_m2": 2.85, "asymmetry": 0.4}, "C14": {"Vzz_1e21_V_per_m2": 2.91, "asymmetry": 0.11}, "C15": {"Vzz_1e21_V_per_m2": 3.14, "asymmetry": 0.14}, "C16": {"Vzz_1e21_V_per_m2": 3.15, "asymmetry": 0.38}, "C17": {"Vzz_1e21_V_per_m2": 3.59, "asymmetry": 0.22}, "C18": {"Vzz_1e21_V_per_m2": 3.35, "asymmetry": 0.18}, "C19": {"Vzz_1e21_V_per_m2": 3.85, "asymmetry": 0.15}, "N1": {"Vzz_1e21_V_per_m2": -7.01, "asymmetry": 0.03, "isotope": "14N", "quadrupole_coupling_size_MHz": 3.47, "highest_NQR_line_MHz": 2.63}, "N2": {"Vzz_1e21_V_per_m2": -7.5, "asymmetry": 0.15, "isotope": "14N", "quadrupole_coupling_size_MHz": 3.71, "highest_NQR_line_MHz": 2.92}, "N3": {"Vzz_1e21_V_per_m2": -7.47, "asymmetry": 0.15, "isotope": "14N", "quadrupole_coupling_size_MHz": 3.69, "highest_NQR_line_MHz": 2.9}, "H1": {"Vzz_1e21_V_per_m2": 2.74, "asymmetry": 0.06, "isotope": "2H", "quadrupole_coupling_size_MHz": 0.189, "highest_NQR_line_MHz": 0.145}, "H2": {"Vzz_1e21_V_per_m2": 2.82, "asymmetry": 0.07, "isotope": "2H", "quadrupole_coupling_size_MHz": 0.195, "highest_NQR_line_MHz": 0.15}, "H3": {"Vzz_1e21_V_per_m2": 2.79, "asymmetry": 0.05, "isotope": "2H", "quadrupole_coupling_size_MHz": 0.193, "highest_NQR_line_MHz": 0.147}, "H4": {"Vzz_1e21_V_per_m2": 2.79, "asymmetry": 0.06, "isotope": "2H", "quadrupole_coupling_size_MHz": 0.193, "highest_NQR_line_MHz": 0.148}, "H5": {"Vzz_1e21_V_per_m2": 2.76, "asymmetry": 0.06, "isotope": "2H", "quadrupole_coupling_size_MHz": 0.19, "highest_NQR_line_MHz": 0.146}, "H6": {"Vzz_1e21_V_per_m2": 2.87, "asymmetry": 0.06, "isotope": "2H", "quadrupole_coupling_size_MHz": 0.198, "highest_NQR_line_MHz": 0.152}, "H7": {"Vzz_1e21_V_per_m2": 2.85, "asymmetry": 0.06, "isotope": "2H", "quadrupole_coupling_size_MHz": 0.197, "highest_NQR_line_MHz": 0.15}, "H8": {"Vzz_1e21_V_per_m2": 2.76, "asymmetry": 0.07, "isotope": "2H", "quadrupole_coupling_size_MHz": 0.191, "highest_NQR_line_MHz": 0.146}, "H9": {"Vzz_1e21_V_per_m2": 2.87, "asymmetry": 0.04, "isotope": "2H", "quadrupole_coupling_size_MHz": 0.198, "highest_NQR_line_MHz": 0.151}, "H10": {"Vzz_1e21_V_per_m2": 2.78, "asymmetry": 0.05, "isotope": "2H", "quadrupole_coupling_size_MHz": 0.192, "highest_NQR_line_MHz": 0.146}, "H11": {"Vzz_1e21_V_per_m2": 2.7, "asymmetry": 0.05, "isotope": "2H", "quadrupole_coupling_size_MHz": 0.187, "highest_NQR_line_MHz": 0.142}, "Cl1": {"Vzz_1e21_V_per_m2": 6.88, "asymmetry": 0.19, "Vzz_axis": "towards a neighbouring Mn", "isotope": "35Cl", "quadrupole_coupling_size_MHz": 13.6, "highest_NQR_line_MHz": 6.84}, "Cl2": {"Vzz_1e21_V_per_m2": 6.51, "asymmetry": 0.13, "Vzz_axis": "towards a neighbouring Mn", "isotope": "35Cl", "quadrupole_coupling_size_MHz": 12.9, "highest_NQR_line_MHz": 6.45}}}, "structure": {"cell": {"a": 7.182, "b": 9.358, "c": 12.622, "alpha": 96.75, "beta": 97.06, "gamma": 108.69}, "sites": [["Mn", "2i", 0.0029, 0.21, 0.2604], ["C", "2i", 0.0244, 0.3438, 0.8055], ["C", "2i", 0.0509, 0.5009, 0.8066], ["C", "2i", 0.0945, 0.7599, 0.2855], ["C", "2i", 0.1361, 0.5466, 0.3635], ["C", "2i", 0.1183, 0.3013, 0.8974], ["C", "2i", 0.1761, 0.7069, 0.3726], ["C", "2i", 0.1654, 0.6138, 0.898], ["C", "2i", 0.2071, 0.4827, 0.451], ["C", "2i", 0.2213, 0.2681, 0.5172], ["C", "2i", 0.2297, 0.4088, 0.9839], ["C", "2i", 0.2562, 0.5678, 0.9869], ["C", "2i", 0.2732, 0.8647, 0.9799], ["C", "2i", 0.2908, 0.8025, 0.4712], ["C", "2i", 0.3162, 0.5809, 0.5475], ["C", "2i", 0.3299, 0.3558, 0.6166], ["C", "2i", 0.357, 0.7422, 0.5551], ["C", "2i", 0.3642, 0.6834, 0.075], ["C", "2i", 0.3711, 0.8315, 0.0719], ["C", "2i", 0.379, 0.5125, 0.6321], ["N", "2i", 0.0289, 0.4479, 0.2755], ["N", "2i", 0.1617, 0.3291, 0.4356], ["N", "2i", 0.1752, 0.7596, 0.8941], ["H", "2i", 0.1205, 0.8813, 0.2883], ["H", "2i", 0.0976, 0.1812, 0.8967], ["H", "2i", 0.1805, 0.1444, 0.5046], ["H", "2i", 0.2736, 0.9801, 0.9766], ["H", "2i", 0.297, 0.3737, 0.0535], ["H", "2i", 0.3196, 0.9246, 0.4796], ["H", "2i", 0.3715, 0.2967, 0.6792], ["H", "2i", 0.4407, 0.8156, 0.6303], ["H", "2i", 0.4387, 0.6548, 0.1454], ["H", "2i", 0.4491, 0.922, 0.1398], ["H", "2i", 0.4654, 0.5848, 0.7073], ["Cl", "2i", 0.2221, 0.0143, 0.7061], ["Cl", "2i", 0.2613, 0.1563, 0.1865]], "relaxed_in": "r²SCAN+rVV10", "starting_structure": "a measured one from the Crystallography Open Database"}, "ground_state": {"method": "r²SCAN+rVV10", "program": "dft", "energy_above_hull_meV_per_atom": 183, "magnetic_order": "ferromagnetic", "kind_of_order_is_decided_in_this_method": false}, "notes_on_the_results": {"notes": ["By Löwdin's projections, Cl1's p orbital along the axis of Vzz holds 1.82 electrons, and the two across it 1.94 each on average; Cl2's p orbital along the axis of Vzz holds 1.83 electrons, and the two across it 1.93 each on average. These counts move charge from anions to cations, so they compare only between sites with like neighbours, and to about 0.03 electron. In our tests an imbalance of under 0.2 electron followed the gradient poorly.", "Where the asymmetry is near 1, Vzz's sign and axis say little.", "The remaining notes are on the crystal's structure and ground state.", "Its volume ends 6% smaller than in the measured structure from which it began. The calculation leaves out thermal and zero-point expansion.", "The magnetic order is undecided, since the lowest states are too close to rank with confidence. The spins lie 7.2 Å or more apart and hardly couple, so they would be paramagnetic at all but the lowest temperatures.", "The gap depends on the order: in r²SCAN+rVV10 and on the same k-points, another state, with opposed spins and no net moment, has a gap that is 0.08 eV wider."]}, "run_times": {"this_property": ["r²SCAN+rVV10 single point with electric field gradients (72 atoms, 64 k-points, spin-polarised): 3.3 min on 16 vCPUs (Intel Xeon).", "r²SCAN+rVV10 single point (72 atoms, 64 k-points, spin-polarised): 1.8 min on 16 vCPUs (AMD EPYC).", "Together these used 82 vCPU-minutes."]}}